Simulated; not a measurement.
{"series": "recombinative desorption, as the site changes (reaction: CH₃* + H* → CH₄(g); crystal: InN; face: (10-10); cover of the other sites: none)", "what_changes": "the site", "about": "These values are gathered from the members' own records, and the series may have further members that aren't given here. A pair of members is compared in the methods that have both. The methods disagree on it if two put it in opposite orders, each by more than any stated margin, and it's otherwise too close to tell if one is within that margin. Signs are counted likewise. A percentage is null where the mean size is within the margin. Agreement between methods doesn't show that they're right.", "quantities": [{"quantity": "the barrier from the lowest earlier minimum on the surface to the saddle, in eV", "methods_and_checks": ["Plane-wave PAW DFT on slabs in the DFT code, with no zero-point terms. A learned potential proposed the structures, r²SCAN+rVV10 converged them, and any other method is a single point on those. This sort of step missed our check against measurements. Against 6 measured barriers to the desorption of H₂ from Si, Ge and diamond, and of HCl and HBr from Ge, with zero-point terms added and the lowest of our mechanisms for each, r²SCAN+rVV10 was off by 0.33 eV on average (15% of their mean size), and too high in 4. On the same structures the error was 0.34 eV (15%) in HSE06-D3(BJ), 0.43 eV (19%) in rev-vdW-DF2, 0.49 eV (21%) in RPBE. Of 8 differences over 0.3 eV between those cases, r²SCAN+rVV10 had the right sign in 8, and was off by 0.63 eV (39%) on average. Most of the references rest on desorption peaks with an assumed prefactor, and are uncertain by about 15%. The largest misses, on diamond, are each for one mechanism. RPBE has no dispersion term, so can put a state that dispersion binds, as it does a large adsorbed molecule, far too high. The methods' agreement is therefore also counted without it."], "members": [{"member": "at two bonded surface atoms (In–CH₃ and N–H)", "r²SCAN+rVV10": 2.36, "HSE06-D3(BJ)": 2.44, "rev-vdW-DF2": 2.29, "RPBE": 2.33}, {"member": "at two top atoms that face each other across a trough (In–CH₃ and N–H)", "r²SCAN+rVV10": 1.64, "HSE06-D3(BJ)": 1.73, "rev-vdW-DF2": 1.58, "RPBE": 1.66}], "agreement": {"margin": 0.03, "all methods but RPBE": {"on_each_member's_sign": {"agree": 2, "disagree": 0}, "on_each_pair's_order": {"agree": 1, "disagree": 0}}, "all methods": {"on_each_member's_sign": {"agree": 2, "disagree": 0}, "on_each_pair's_order": {"agree": 1, "disagree": 0}}, "HSE06-D3(BJ) against r²SCAN+rVV10": {"on_each_member's_sign": {"agree": 2, "disagree": 0}, "on_each_pair's_order": {"agree": 1, "disagree": 0}, "mean_difference": 0.085, "mean_absolute_difference_as_percent_of_the_mean_size": 4.3, "mean_absolute_difference_in_changes_between_members_as_percent_of_their_mean_size": 1.4}, "rev-vdW-DF2 against r²SCAN+rVV10": {"on_each_member's_sign": {"agree": 2, "disagree": 0}, "on_each_pair's_order": {"agree": 1, "disagree": 0}, "mean_difference": -0.065, "mean_absolute_difference_as_percent_of_the_mean_size": 3.2, "mean_absolute_difference_in_changes_between_members_as_percent_of_their_mean_size": 1.4}, "RPBE against r²SCAN+rVV10": {"on_each_member's_sign": {"agree": 2, "disagree": 0}, "on_each_pair's_order": {"agree": 1, "disagree": 0}, "mean_difference": -0.005, "mean_absolute_difference_as_percent_of_the_mean_size": 1.2, "mean_absolute_difference_in_changes_between_members_as_percent_of_their_mean_size": 6.9}}}, {"quantity": "the largest rise on the whole way from the reactants to the products, any desorption included, in eV", "methods_and_checks": ["Plane-wave PAW DFT on slabs in the DFT code, with no zero-point terms. A learned potential proposed the structures, r²SCAN+rVV10 converged them, and any other method is a single point on those. This sort of step missed our check against measurements. Against 6 measured barriers to the desorption of H₂ from Si, Ge and diamond, and of HCl and HBr from Ge, with zero-point terms added and the lowest of our mechanisms for each, r²SCAN+rVV10 was off by 0.33 eV on average (15% of their mean size), and too high in 4. On the same structures the error was 0.34 eV (15%) in HSE06-D3(BJ), 0.43 eV (19%) in rev-vdW-DF2, 0.49 eV (21%) in RPBE. Of 8 differences over 0.3 eV between those cases, r²SCAN+rVV10 had the right sign in 8, and was off by 0.63 eV (39%) on average. Most of the references rest on desorption peaks with an assumed prefactor, and are uncertain by about 15%. The largest misses, on diamond, are each for one mechanism. RPBE has no dispersion term, so can put a state that dispersion binds, as it does a large adsorbed molecule, far too high. The methods' agreement is therefore also counted without it."], "members": [{"member": "at two bonded surface atoms (In–CH₃ and N–H)", "r²SCAN+rVV10": 2.36, "HSE06-D3(BJ)": 2.44, "rev-vdW-DF2": 2.29, "RPBE": 2.33}, {"member": "at two top atoms that face each other across a trough (In–CH₃ and N–H)", "r²SCAN+rVV10": 1.64, "HSE06-D3(BJ)": 1.73, "rev-vdW-DF2": 1.58, "RPBE": 1.66}], "agreement": {"margin": 0.03, "all methods but RPBE": {"on_each_member's_sign": {"agree": 2, "disagree": 0}, "on_each_pair's_order": {"agree": 1, "disagree": 0}}, "all methods": {"on_each_member's_sign": {"agree": 2, "disagree": 0}, "on_each_pair's_order": {"agree": 1, "disagree": 0}}, "HSE06-D3(BJ) against r²SCAN+rVV10": {"on_each_member's_sign": {"agree": 2, "disagree": 0}, "on_each_pair's_order": {"agree": 1, "disagree": 0}, "mean_difference": 0.085, "mean_absolute_difference_as_percent_of_the_mean_size": 4.3, "mean_absolute_difference_in_changes_between_members_as_percent_of_their_mean_size": 1.4}, "rev-vdW-DF2 against r²SCAN+rVV10": {"on_each_member's_sign": {"agree": 2, "disagree": 0}, "on_each_pair's_order": {"agree": 1, "disagree": 0}, "mean_difference": -0.065, "mean_absolute_difference_as_percent_of_the_mean_size": 3.2, "mean_absolute_difference_in_changes_between_members_as_percent_of_their_mean_size": 1.4}, "RPBE against r²SCAN+rVV10": {"on_each_member's_sign": {"agree": 2, "disagree": 0}, "on_each_pair's_order": {"agree": 1, "disagree": 0}, "mean_difference": -0.005, "mean_absolute_difference_as_percent_of_the_mean_size": 1.2, "mean_absolute_difference_in_changes_between_members_as_percent_of_their_mean_size": 6.9}}}, {"quantity": "the reaction energy, in eV", "methods_and_checks": ["Plane-wave PAW DFT on slabs in the DFT code, with no zero-point terms. A learned potential proposed the structures, r²SCAN+rVV10 converged them, and any other method is a single point on those. This sort of step missed our check against measurements. Against 6 measured barriers to the desorption of H₂ from Si, Ge and diamond, and of HCl and HBr from Ge, with zero-point terms added and the lowest of our mechanisms for each, r²SCAN+rVV10 was off by 0.33 eV on average (15% of their mean size), and too high in 4. On the same structures the error was 0.34 eV (15%) in HSE06-D3(BJ), 0.43 eV (19%) in rev-vdW-DF2, 0.49 eV (21%) in RPBE. Of 8 differences over 0.3 eV between those cases, r²SCAN+rVV10 had the right sign in 8, and was off by 0.63 eV (39%) on average. Most of the references rest on desorption peaks with an assumed prefactor, and are uncertain by about 15%. The largest misses, on diamond, are each for one mechanism. RPBE has no dispersion term, so can put a state that dispersion binds, as it does a large adsorbed molecule, far too high. The methods' agreement is therefore also counted without it."], "members": [{"member": "at two bonded surface atoms (In–CH₃ and N–H)", "r²SCAN+rVV10": 1.6, "HSE06-D3(BJ)": 1.72, "rev-vdW-DF2": 1.42, "RPBE": 1.11}, {"member": "at two top atoms that face each other across a trough (In–CH₃ and N–H)", "r²SCAN+rVV10": 1.22, "HSE06-D3(BJ)": 1.31, "rev-vdW-DF2": 1.07, "RPBE": 0.74}], "agreement": {"margin": 0.03, "all methods but RPBE": {"on_each_member's_sign": {"agree": 2, "disagree": 0}, "on_each_pair's_order": {"agree": 1, "disagree": 0}}, "all methods": {"on_each_member's_sign": {"agree": 2, "disagree": 0}, "on_each_pair's_order": {"agree": 1, "disagree": 0}}, "HSE06-D3(BJ) against r²SCAN+rVV10": {"on_each_member's_sign": {"agree": 2, "disagree": 0}, "on_each_pair's_order": {"agree": 1, "disagree": 0}, "mean_difference": 0.105, "mean_absolute_difference_as_percent_of_the_mean_size": 7.4, "mean_absolute_difference_in_changes_between_members_as_percent_of_their_mean_size": 7.9}, "rev-vdW-DF2 against r²SCAN+rVV10": {"on_each_member's_sign": {"agree": 2, "disagree": 0}, "on_each_pair's_order": {"agree": 1, "disagree": 0}, "mean_difference": -0.165, "mean_absolute_difference_as_percent_of_the_mean_size": 11.7, "mean_absolute_difference_in_changes_between_members_as_percent_of_their_mean_size": 7.9}, "RPBE against r²SCAN+rVV10": {"on_each_member's_sign": {"agree": 2, "disagree": 0}, "on_each_pair's_order": {"agree": 1, "disagree": 0}, "mean_difference": -0.485, "mean_absolute_difference_as_percent_of_the_mean_size": 34.4, "mean_absolute_difference_in_changes_between_members_as_percent_of_their_mean_size": 2.6}}}]}